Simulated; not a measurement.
{"formula": "ZnCr(BO3)2", "space_group": "R-3", "property": "magnetic ordering temperature, exchange couplings and magnons", "method": {"name": "r²SCAN+U (U = 1 eV on Cr) fit to collinear orders' energies, with a classical Monte Carlo", "program": "The DFT code and UppASD 6.0.2", "known_error": "On oxides and fluorides with a U it was mostly too low, and came within a quarter of the measured ordering temperature for 7 of 9 in our first test but only 1 of 11 in a second, where it gave 0.1 to 2 times the measured one, and it was far too high for a ferromagnetic iodide."}, "notes": ["The couplings are from the energies of collinear orders, with the relaxed crystal held. 20 runs were made, in cells of up to 40 atoms. The k-meshes have 60 to 120 points.", "The magnons are from linear spin-wave theory without anisotropy.", "The Curie–Weiss temperature is much rougher than an ordering temperature, and can have the wrong sign where couplings compete.", "A coupling's neighbours are the number of such pairs that an atom of its first site has, on average.", "With the same couplings, quantum spins S would have mean-field and Curie–Weiss temperatures (S + 1)/S times as large as these classical ones.", "With a U the couplings and magnons may still be too strong. Classical spins order too low, which can hide that in the temperature.", "The remaining notes are on the crystal's structure and ground state.", "r²SCAN+U can choose the wrong magnetic order, or give one to a crystal that really has none."], "values": {"curie_temperature_K": 83, "mean_field_temperature_K": 104, "curie_weiss_temperature_K": 104, "model_keeps_the_order": true, "magnon_bandwidth_meV": 36, "spin_wave_stiffness_meV_Å2": 117, "exchange_stiffness_pJ_per_m": 1.1, "mean_spins_with_what_they_induce_μB": {"Cr": 2.0}, "chief_couplings": [{"pair": "Cr–Cr", "distance_Å": 4.61, "neighbours": 6, "J_meV": 2.76}, {"pair": "Cr–Cr", "distance_Å": 5.47, "neighbours": 6, "J_meV": 1.56}, {"pair": "Cr–Cr", "distance_Å": 7.16, "neighbours": 6, "J_meV": 0.01}, {"pair": "Cr–Cr", "distance_Å": 7.98, "neighbours": 6, "J_meV": 0.06}, {"pair": "Cr–Cr", "distance_Å": 8.51, "neighbours": 6, "J_meV": 0.05}, {"pair": "Cr–Cr", "distance_Å": 8.51, "neighbours": 6, "J_meV": 0.03}, {"pair": "Cr–Cr", "distance_Å": 9.22, "neighbours": 6, "J_meV": 0.01}]}, "structure": {"cell": {"a": 4.609, "c": 14.351}, "sites": [["Zn", "3a", 0, 0, 0], ["Cr", "3b", 0, 0, 0.5], ["B", "6c", 0, 0, 0.2445], ["O", "18f", 0.0199, 0.3081, 0.2452]], "relaxed_in": "r²SCAN+U (U = 1 eV on Cr)", "starting_structure": "a calculated one from the Open Quantum Materials Database"}, "ground_state": {"method": "r²SCAN+U", "program": "dft", "energy_above_hull_meV_per_atom": 71, "magnetic_order": "ferromagnetic"}, "notes_on_the_results": {"notes": ["They are fitted to E = −Σ J e·e over pairs of unit vectors, so a positive J favours parallel spins. There are 7 couplings, out to 9.2 Å, which take in those of longer bonds. The fit misses the energies by 0.01 meV per spin, where those energies span 18 meV per spin.", "All of one atom's couplings add up to: Cr +26.9 meV.", "In the model this order is stable against every small turn, so no spiral, canting or other order lies lower.", "The remaining notes are on the crystal's structure and ground state.", "In our tests on oxides of tetravalent or pentavalent Cr, so narrow a gap in r²SCAN with a U was typically a quarter of HSE06's. So it may be several times too narrow, though the only one that we could set against measurement was too wide."]}, "run_times": {"this_property": ["r²SCAN+U single point, 2 runs (20 atoms, 100 k-points, spin-polarised): 16 to 18 s each on 4 vCPUs (AMD EPYC).", "r²SCAN+U single point, 18 runs (spin-polarised): from 13 s (20 atoms, 120 k-points) to 31 s (40 atoms, 64 k-points) on 16 vCPUs (AMD EPYC), summing to 7.1 min.", "UppASD, classical Heisenberg Monte Carlo temperature scan with the model's ground state and spin waves (1 spin and 21 couplings per cell, supercells of some thousands of spins): 15 s on 16 vCPUs (Intel Xeon).", "Together these used 2.0 vCPU-hours."]}}